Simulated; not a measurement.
{"material": "W(110) on B-ended ScB₂(0001) (aluminium diboride structure)", "family": "metal films on borides", "design": {"metal": "W(110)", "substrate": "ScB2(0001):B"}, "interface": "W(110) on B-ended ScB₂(0001) (aluminium diboride structure)", "metal_structure": "bcc", "model": "A clean film on a clean face, at 0 K. It is strained to a common cell with at least six of its atoms to a layer, and never to a smaller one or a multiple of that, even where the two lattices match, so it usually meets the face at many different sites. The work of adhesion is the work to part them, or twice the metal's surface energy if that is less. The contact angle follows from it by the Young–Dupré equation.", "method": "r²SCAN+rVV10 with PAW at 450 eV, in the DFT code. The learned potential PET-MAD searched for the face's reconstruction and the film's placing, and DFT relaxed the lowest that it found, with the ceramic's lower half held and the film's outer layers rigid. There is no dipole correction. Each material's crystal and surface energy, and an insulator's band edges, were calculated once beforehand, and aren't among this design's timed runs.", "check_against_measurements": {"summary": "The work of adhesion was compared with published wetting, mostly read at second hand (Samsonov 1973, Passerone 2006 and 2007, and others). Nearly all is of liquid drops, whose works were divided by 0.78, the median ratio of the liquids' measured tensions to the calculated surface energies. On 18 pairs, changes were 1.21 J/m² off, against 1.36 for predicting none. All 18 were calculated to wet fully, though 13 were measured at over 90°, perhaps on oxidised faces. Each value is then twice the metal's surface energy, whatever the substrate. With one disputed pair, Cu on TiB₂, the method is no better than predicting no change. The height is unchecked. Those pairs are all on TiB₂, ZrB₂ and HfB₂, so the other borides are unchecked, as are films of Sb, Bi and compounds.", "properties": {"work of adhesion": {"bar": "missed, with an error in a change of 1.21 J/m² where at most 0.45 was allowed, and 55% of signs right where 80% were needed", "least_change_taken_as_resolved": "1.3 J/m²"}}}, "warnings": ["This face's ending names its highest atoms, or an ionic crystal's highest cation, which needn't make up its whole outer plane."], "work_of_adhesion_J_per_m2": 6.43, "work_to_part_J_per_m2": 6.43, "work_to_part_before_sides_relax_J_per_m2": 7.0, "work_to_part_by_PET_MAD_J_per_m2": 5.9, "given_back_as_sides_relax_J_per_m2": {"film": 0.09, "ceramic": 0.49}, "contact_angle_degrees": 50, "metal_surface_energy_J_per_m2": 3.91, "ceramic_surface_energy_mean_of_both_faces_J_per_m2": 3.67, "first_layer_above_highest_ceramic_atom_angstrom": 1.81, "first_layer_to_nearest_ceramic_atom": {"W–B": {"least_angstrom": 2.15, "mean_angstrom": 2.21, "film_atoms": 6, "film_atoms_near_the_least": 6, "near_means_within_angstrom": 0.35}, "W–Sc": {"least_angstrom": 3.75, "mean_angstrom": 3.85, "film_atoms": 6, "film_atoms_near_the_least": 6, "near_means_within_angstrom": 0.35}}, "in_the_top_angstrom_of_a_cell_of_the_bare_face": "2 B", "area_angstrom2": 42.7, "film_principal_strains": [0.0136, -0.0069], "angle_as_laid_between_film_shortest_in_plane_bond_and_face_shortest_repeat_degrees": 19.1, "k_mesh": [5, 3, 1], "crystals": ["ScB₂ is indexed in P6/mmm, with a = 3.139 Å, c = 3.518 Å, as DFT relaxed it. It started from the Crystallography Open Database's entry 1510831, which PET-MAD relaxed first."], "structure_relaxed_by_PET_MAD": {"cell_angstrom": [[4.709, 2.719, 0.0], [-6.279, 5.438, 0.0], [0.0, 0.0, 28.486]], "elements": ["B", "B", "B", "B", "B", "B", "B", "B", "B", "B", "Sc", "Sc", "Sc", "Sc", "Sc", "B", "B", "B", "B", "B", "B", "B", "B", "B", "B", "Sc", "Sc", "Sc", "Sc", "Sc", "B", "B", "B", "B", "B", "B", "B", "B", "B", "B", "Sc", "Sc", "Sc", "Sc", "Sc", "W", "W", "W", "W", "W", "W", "W", "W", "W", "W", "W", "W", "W", "W", "W", "W", "W", "W", "W", "W", "W", "W", "W", "W"], "positions_angstrom": [[-3.147, 3.532, 14.452], [3.101, 3.656, 14.34], [0.111, 3.645, 14.304], [-1.647, 6.358, 14.433], [1.544, 0.926, 14.073], [-1.488, 4.517, 14.433], [0.044, 1.781, 14.342], [1.601, 4.512, 14.07], [-4.7, 4.624, 14.452], [3.034, 1.791, 14.303], [-3.118, 5.41, 12.574], [-1.528, 2.735, 12.557], [-0.018, 5.468, 12.574], [-0.039, -0.012, 12.558], [1.572, 2.72, 12.47], [-3.138, 3.622, 10.781], [3.145, 3.629, 10.763], [-0.0, 3.631, 10.768], [-1.569, 6.34, 10.776], [1.572, 0.894, 10.76], [-1.568, 4.531, 10.776], [-0.003, 1.805, 10.764], [1.571, 4.539, 10.761], [-4.708, 4.531, 10.782], [3.143, 1.803, 10.769], [-3.139, 5.438, 9.002], [-1.57, 2.719, 9.002], [0.0, 5.438, 9.002], [0.0, 0.0, 9.002], [1.57, 2.719, 9.002], [-3.139, 3.625, 7.219], [3.14, 3.625, 7.219], [0.0, 3.625, 7.219], [-1.569, 6.344, 7.219], [1.57, 0.907, 7.219], [-1.57, 4.531, 7.218], [-0.001, 1.812, 7.218], [1.569, 4.531, 7.218], [-4.71, 4.531, 7.218], [3.139, 1.812, 7.218], [-3.139, 5.437, 5.5], [-1.57, 2.718, 5.5], [0.0, 5.437, 5.5], [-1.57, 8.156, 5.5], [1.57, 2.718, 5.5], [-0.353, 6.099, 16.329], [1.663, 4.284, 16.216], [-2.469, 7.943, 16.253], [1.937, 7.505, 16.329], [4.048, 5.66, 16.256], [-0.084, 9.32, 16.216], [-0.26, 7.71, 18.513], [1.846, 5.899, 18.513], [3.932, 4.086, 18.516], [-2.612, 6.362, 18.536], [-0.512, 4.528, 18.536], [1.578, 2.725, 18.524], [-0.385, 6.125, 20.751], [1.708, 4.313, 20.751], [-2.478, 7.938, 20.751], [1.969, 7.485, 20.751], [4.062, 5.672, 20.751], [-0.124, 9.297, 20.751], [-0.254, 7.711, 22.986], [1.839, 5.899, 22.986], [3.932, 4.086, 22.986], [-2.609, 6.352, 22.986], [-0.516, 4.539, 22.986], [1.577, 2.727, 22.986]]}, "structure_relaxed_by_DFT": {"cell_angstrom": [[4.709, 2.719, 0.0], [-6.279, 5.438, 0.0], [0.0, 0.0, 28.486]], "elements": ["B", "B", "B", "B", "B", "B", "B", "B", "B", "B", "Sc", "Sc", "Sc", "Sc", "Sc", "B", "B", "B", "B", "B", "B", "B", "B", "B", "B", "Sc", "Sc", "Sc", "Sc", "Sc", "B", "B", "B", "B", "B", "B", "B", "B", "B", "B", "Sc", "Sc", "Sc", "Sc", "Sc", "W", "W", "W", "W", "W", "W", "W", "W", "W", "W", "W", "W", "W", "W", "W", "W", "W", "W", "W", "W", "W", "W", "W", "W"], "positions_angstrom": [[-3.143, 3.539, 14.384], [3.111, 3.646, 14.273], [0.106, 3.638, 14.234], [-1.654, 6.354, 14.365], [1.54, 0.926, 14.02], [-1.484, 4.521, 14.364], [0.029, 1.79, 14.276], [1.6, 4.512, 14.018], [-4.706, 4.617, 14.381], [3.034, 1.799, 14.236], [-3.127, 5.414, 12.545], [-1.529, 2.729, 12.535], [-0.013, 5.461, 12.544], [-0.041, -0.01, 12.536], [1.57, 2.718, 12.435], [-3.14, 3.628, 10.767], [3.141, 3.63, 10.739], [-0.004, 3.631, 10.75], [-1.568, 6.342, 10.764], [1.568, 0.898, 10.756], [-1.572, 4.534, 10.764], [-0.002, 1.808, 10.739], [1.572, 4.539, 10.755], [-4.709, 4.528, 10.767], [3.144, 1.806, 10.75], [-3.139, 5.438, 9.002], [-1.57, 2.719, 9.002], [0.0, 5.438, 9.002], [0.0, 0.0, 9.002], [1.57, 2.719, 9.002], [-3.139, 3.625, 7.219], [3.14, 3.625, 7.219], [0.0, 3.625, 7.219], [-1.569, 6.344, 7.219], [1.57, 0.907, 7.219], [-1.57, 4.531, 7.218], [-0.001, 1.812, 7.218], [1.569, 4.531, 7.218], [-4.71, 4.531, 7.218], [3.139, 1.812, 7.218], [-3.139, 5.437, 5.5], [-1.57, 2.718, 5.5], [0.0, 5.437, 5.5], [-1.57, 8.156, 5.5], [1.57, 2.718, 5.5], [-0.345, 6.074, 16.23], [1.675, 4.277, 16.156], [-2.474, 7.951, 16.189], [1.921, 7.53, 16.229], [4.048, 5.652, 16.191], [-0.101, 9.327, 16.158], [-0.259, 7.702, 18.407], [1.834, 5.9, 18.407], [3.926, 4.082, 18.409], [-2.607, 6.358, 18.422], [-0.527, 4.525, 18.421], [1.572, 2.722, 18.431], [-0.39, 6.121, 20.646], [1.703, 4.309, 20.646], [-2.482, 7.934, 20.646], [1.965, 7.481, 20.646], [4.058, 5.668, 20.646], [-0.128, 9.293, 20.646], [-0.259, 7.707, 22.882], [1.834, 5.895, 22.882], [3.927, 4.082, 22.882], [-2.613, 6.348, 22.882], [-0.52, 4.536, 22.882], [1.573, 2.723, 22.882]]}, "notes_on_the_results": {"warnings": ["The ceramic's top, from which the height is taken, is at its highest B, and 0.24 Å above the bare face's. Of the atoms in its outer 1 Å, 6 of 10 B have risen by 0.13 to 0.24 Å and 2 of 10 B have sunk by 0.13 Å. The rest have kept their heights within 0.1 Å."]}, "run_times": ["search of a film's placings with PET-MAD (69 atoms): 63 s on 16 vCPUs (AMD EPYC).", "r²SCAN+rVV10 relaxation of a slab, 5 runs (24 to 69 atoms): 21 to 127 s each on 16 vCPUs (AMD EPYC)."]}